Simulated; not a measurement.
{"formula": "Cr4GeS8", "space_group": "F-43m", "property": "band gap and magnetic moments under pressure", "method": {"name": "r²SCAN, from cells of slightly less and more volume with the shape and atoms relaxed, at 0 K", "program": "dft", "known_error": "In our tests of r²SCAN on nine mostly stiff crystals without moments, the gap's dE/d ln V was on average 1.0 eV from the measured one and its dE/dP 7 meV per GPa, though a soft crystal's error per GPa can be many times that, and those tests say nothing of a magnet's slopes."}, "notes": ["The remaining notes are on the crystal's structure and ground state.", "r²SCAN can choose the wrong magnetic order, or give one to a crystal that really has none."], "caution": "Some of these results are doubtful; see the notes after them.", "values": {"gap_slope_with_pressure_meV_per_GPa": -1.5, "gap_slope_with_log_volume_eV": 0.09, "least_direct_gap_slope_with_log_volume_eV": null, "log_moment_slope_with_log_volume": 0.39, "hydrostatic_bulk_modulus_GPa": 63.1}, "structure": {"cell": {"a": 9.866}, "sites": [["Cr", "16e", 0.385, 0.385, 0.385], ["Ge", "4a", 0, 0, 0], ["S", "16e", 0.1333, 0.1333, 0.1333], ["S", "16e", 0.6201, 0.6201, 0.6201]], "relaxed_in": "r²SCAN", "starting_structure": "a calculated one, made by putting other elements into a structure from the Materials Project or the Crystallography Open Database and relaxing it with the learned potential PET-OMat"}, "ground_state": {"method": "r²SCAN", "program": "dft", "energy_above_hull_meV_per_atom": 19, "band_gap_eV": 0.37, "magnetic_order": "antiferromagnetic"}, "notes_on_the_results": {"notes": ["With 1% less and more volume (steps of 0.01 in ln V), and the shape and atoms relaxed, in the same magnetic order, the pressure changes by +0.64 and −0.62 GPa, which is a bulk modulus of 63.1 GPa.", "The r²SCAN gap changes by −1 meV when squeezed and by +1 meV when stretched, so dE/d ln V is 0.09 eV and dE/dP is −1.5 meV per GPa.", "The least direct gap changes by −6 meV when squeezed and by −2 meV when stretched. Those make no single slope. The squeezed side alone gives a dE/d ln V of 0.63 eV and the stretched side −0.20, and neither counts as a result.", "The integral of the spin density's size, which is 0.98 μB per atom, changes by −0.40% when squeezed and by +0.39% when stretched, so d ln m/d ln V is 0.39.", "A slope of under 1 eV in the volume is within the method's error, so even its sign is unsure.", "The remaining notes are on the crystal's structure and ground state.", "In its magnetic order, a distortion strains the crystal by up to 0.8% and shifts atoms by up to 0.04 Å, which is averaged out in the structure that is given.", "Without a U, the gap in r²SCAN of a compound with moments on an open d shell can be several times too narrow."]}, "run_times": {"this_property": ["r²SCAN relaxation in a fixed cell, 5 runs (26 atoms, 96 k-points, spin-polarised): from 18 s (1 step) to 48 s (5 steps) on 16 vCPUs (AMD EPYC), summing to 2.8 min.", "r²SCAN single point with band energies, 3 runs (26 atoms, 96 k-points, bands at 22 k-points, spin-polarised): 21 to 28 s each on 16 vCPUs (AMD EPYC), summing to 72 s.", "Together these used 63 vCPU-minutes."]}}